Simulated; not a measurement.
{"formula": "PtCu5Au4", "space_group": "P4/mmm", "property": "Mössbauer parameters", "of": {"nucleus": "197Au"}, "method": {"name": "r²SCAN", "program": "dft", "known_error": "Those of linear gold(I) were 11 to 38% too small, and those of square-planar gold(III) up to 1.9 mm/s off, most of all where the measured one is near zero."}, "notes": ["Spin–orbit coupling is left out, which can move the gradients at and beside Pt and Au. In our tests it moved some heavy elements' by next to nothing, and Bi's in Bi₂Se₃ by over half."], "structure": {"cell": {"a": 2.835, "c": 17.772}, "sites": [["Pt", "1a", 0, 0, 0], ["Cu", "1d", 0.5, 0.5, 0.5], ["Cu", "2h", 0.5, 0.5, 0.0944], ["Cu", "2h", 0.5, 0.5, 0.297], ["Au", "2g", 0, 0, 0.1958], ["Au", "2g", 0, 0, 0.3986]], "relaxed_in": "r²SCAN", "starting_structure": "a calculated one from the Alexandria database"}, "values": {"sites": {"Au1": {"isomer_shift_mm_per_s": null, "quadrupole_splitting_mm_per_s": 0.69, "Vzz_1e21_V_per_m2": 6.49, "asymmetry": 0, "Vzz_axis": "along c"}, "Au2": {"isomer_shift_mm_per_s": null, "quadrupole_splitting_mm_per_s": 0.73, "Vzz_1e21_V_per_m2": 6.9, "asymmetry": 0, "Vzz_axis": "along c"}}}, "ground_state": {"method": "r²SCAN", "program": "dft", "energy_above_hull_meV_per_atom": 6, "magnetic_order": "none"}, "notes_on_the_results": {"notes": ["The parameters are for atoms at rest. Velocities are for the γ ray of 77.3 keV. The splitting has the sign of eQVzz, for the ground level's tabulated quadrupole moment Q of +547 mb (Stone, IAEA, INDC(NDS)-0833, 2021). A site's number counts its element's sites in the structure's order.", "At Au1 the isomer shift comes out as +1.30 mm/s.", "At Au2 the isomer shift comes out as +1.45 mm/s.", "By Löwdin's projections in the DFT code, Au1's d orbitals hold 9.75 electrons, and dxy + dx²−y² − (dxz + dyz)/2 − dz² is −0.02, with z along the axis of Vzz; Au2's d orbitals hold 9.75 electrons, and dxy + dx²−y² − (dxz + dyz)/2 − dz² is −0.02, with z along the axis of Vzz. These counts move charge from anions to cations, so they compare only between sites with like neighbours, and to about 0.03 electron. A positive imbalance makes Vzz more positive, but uneven p orbitals, which aren't counted, often outweigh it.", "The isomer shift is against a source in Pt, from the density at the nucleus by a straight line that is fitted to the measured shifts of 12 sites. It misses those by nearly a fifth of their range, so the shift isn't given as a value."]}, "run_times": {"this_property": ["r²SCAN single point with electric field gradients (10 atoms, 2,700 k-points): 2.9 min on 4 vCPUs (Intel Xeon).", "r²SCAN single point with electric field gradients on a coarser k-mesh as a check (10 atoms, 1,296 k-points): 51 s on 4 vCPUs (Intel Xeon).", "r²SCAN single point (10 atoms, 576 k-points): 32 s on 4 vCPUs (AMD EPYC).", "Together these used 17 vCPU-minutes."]}}